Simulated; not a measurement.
{"formula": "Rh2CuSi", "space_group": "Fm-3m", "property": "plasma frequency and Fermi velocity", "method": {"name": "r²SCAN", "program": "The DFT code and BoltzTraP2 26.3.1", "known_error": "In our tests on 28 metals, its plasma frequencies missed the measured ones by 13% in the median and were mostly too high, most of all in the magnets Fe and FeSn, at 1.7 and 2.6 times the measured."}, "notes": ["BoltzTraP2 interpolated the bands from 145 irreducible k-points. The sums over the Fermi surface are at 300 K, without spin–orbit coupling. The plasma frequency is Drude's, unscreened. All electrons are taken to have one mean free path λ, which isn't calculated. Correlations that make electrons heavier are left out."], "structure": {"cell": {"a": 5.839}, "sites": [["Rh", "8c", 0.25, 0.25, 0.25], ["Cu", "4a", 0, 0, 0], ["Si", "4b", 0.5, 0.5, 0.5]], "relaxed_in": "r²SCAN", "starting_structure": "a calculated one from the Materials Project"}, "values": {"plasma_frequency_eV": 5.56, "rms_fermi_velocity_1e5_m_per_s": 6.6, "resistivity_times_mean_free_path_1e-16_ohm_m2": 11.6}, "ground_state": {"method": "r²SCAN", "program": "dft", "energy_above_hull_meV_per_atom": 0, "magnetic_order": "none"}, "notes_on_the_results": {"notes": ["On their own k-mesh, these sums have 0.34 states per eV and atom at the Fermi level."]}, "run_times": {"this_property": ["r²SCAN single point with band energies, 3 runs (4 atoms, 1,024 k-points): from 6 s (bands at 56 k-points) to 10 s (bands at 320 k-points) on 4 vCPUs (AMD EPYC), summing to 24 s.", "BoltzTraP2, band interpolation and Boltzmann transport, 2 runs (4 atoms, 4 bands): 8 s (56 irreducible k-points) and 8 s (145 irreducible k-points) on 4 vCPUs (AMD EPYC).", "Together these used 2.7 vCPU-minutes."]}}